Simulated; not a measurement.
{"formula": "CsBiGeS4", "space_group": "P2_1/c", "property": "relaxed structure and ground state", "method": {"name": "vdW-DF3-opt2", "program": "VASP 6.6.1", "in_general": "The crystal is relaxed with density functional theory in VASP, a plane-wave PAW code, using vdW-DF3-opt2, a nonlocal van der Waals functional, with spin. DFT starts from a learned potential's guess (PET-MAD or PET-OMat) where that lies near the starting structure, and from the starting structure too where the guess goes far. A few collinear magnetic orders are tried wherever a moment survives, and the relaxation keeps the starting symmetry unless such an order lowers it. All this is at 0 K, for perfectly ordered crystals, without zero-point energy, spin–orbit coupling or a Hubbard U. VASP gives the energies, forces and stresses, and our own optimiser moves the atoms and the cell, with the stress corrected for the finite cutoff.", "caveats": ["Spin–orbit coupling, which is left out, may narrow this gap. In our tests on 266 insulators with bismuth, pooled over methods from PBE and r²SCAN to hybrids and G₀W₀, it took 0.45 eV off the gap in the median, and up to 1.7."]}, "structure": {"cell": {"a": 6.554, "b": 6.819, "c": 18.949, "beta": 111.91}, "sites": [["Cs", "4e", 0.2071, 0.2559, 0.467], ["Bi", "4e", 0.3159, 0.7183, 0.2765], ["Ge", "4e", 0.1214, 0.2285, 0.6623], ["S", "4e", 0.1458, 0.1709, 0.7819], ["S", "4e", 0.232, 0.7605, 0.4117], ["S", "4e", 0.3191, 0.5138, 0.1409], ["S", "4e", 0.2992, 0.0029, 0.1492]], "relaxed_in": "vdW-DF3-opt2", "starting_structure": "a measured one from the Crystallography Open Database", "before_relaxation": {"space_group": "P2_1/c", "cell": {"a": 6.547, "b": 6.928, "c": 18.888, "beta": 110.17}, "sites": [["Cs", "4e", 0.2272, 0.2452, 0.4649], ["Bi", "4e", 0.3212, 0.6867, 0.2776], ["Ge", "4e", 0.1243, 0.2187, 0.6595], ["S", "4e", 0.1519, 0.1623, 0.779], ["S", "4e", 0.2212, 0.7455, 0.409], ["S", "4e", 0.2991, 0.5276, 0.1351], ["S", "4e", 0.3047, 0.0183, 0.148]]}}, "values": {"volume_Å3_per_atom": 28.06, "density_g_per_cm3": 4.59, "formation_energy_eV_per_atom": -0.716, "band_gap_eV": 1.73, "least_direct_gap_eV": 1.82, "magnetic_order": "none"}, "measured": ["Measured at 153 K: a = 6.547 Å, b = 6.928 Å, c = 18.888 Å and β = 110.17° (Yao et al., Inorganic Chemistry, 2002; COD 4319065). The relaxed volume is 2.3% smaller. In the measured cell, the relaxed fractional coordinates put every atom within 0.23 Å of its measured place."], "notes_on_the_results": {"notes": ["Relaxed CsBiGeS₄: space group P2_1/c, 28 atoms in the primitive cell, 28.06 Å³ per atom, 4.59 g/cm³", "Neighbours: Cs has 9 S (8 at 3.41 to 3.68 and 1 at 4.30 Å) and 2 Ge at 3.95 and 4.20 Å [1 more S at 4.61 Å]. Bi has 7 S at 2.80 to 3.07 Å. Ge has 4 S (1 at 2.22, 2 at 2.23 and 1 at 2.25 Å) [GeS₄ tetrahedron, angles 103 to 117°]. S1 has 1 Ge at 2.25 Å, 2 Bi at 2.90 and 2.91 Å and 1 Cs at 3.41 Å. S2 has 1 Ge at 2.22 Å, 1 Bi at 2.83 Å (Ge–S–Bi 87°) and 4 Cs (3 at 3.54 to 3.62 and 1 at 4.30 Å). S3 and S4 have 1 Ge at 2.23 Å, 2 Bi at 2.80 to 3.07 Å and 2 Cs at 3.60 to 3.68 Å. The shortest Bi–Ge distance is 3.45 Å.", "Formation energy: −0.716 eV per atom, from bcc Cs (space group Im-3m), rhombohedral Bi (space group R-3m), Ge (space group Fd-3m) and orthorhombic S₈ (space group Fddd).", "Magnetism: no moments survive from a start with parallel spins.", "Band gap (vdW-DF3-opt2): 1.73 eV, indirect, from a point near k = (0.15, 0.17, 0.25) to the zone-boundary point k = (0.5, 0, −1). The least direct gap is 1.82 eV, at the zone-boundary point k = (0.5, 0, −1). Spin–orbit coupling, which is left out, may narrow this gap. In our tests on 266 insulators with bismuth, pooled over methods from PBE and r²SCAN to hybrids and G₀W₀, it took 0.45 eV off the gap in the median, and up to 1.7. Here k is in the reciprocal axes of the conventional cell."]}, "run_times": {"this_calculation": ["VASP, vdW-DF3-opt2 single point, 2 runs (28 atoms): 1.7 min (9 k-points, spin-polarised, light settings) and 3.4 min (32 k-points) on 32 vCPUs (AMD EPYC).", "The learned potential PET-OMat, finite-difference Hessian to precondition DFT's relaxation (28 atoms): 10 s on 4 vCPUs (Intel Xeon).", "VASP, vdW-DF3-opt2 relaxation (28 atoms, 9 k-points, 5 steps): 7.5 min on 32 vCPUs (AMD EPYC).", "VASP, vdW-DF3-opt2 single point with band energies (28 atoms, 12 k-points, bands at 88 k-points): 9.6 min on 32 vCPUs (AMD EPYC).", "Together these used 12 vCPU-hours."]}}